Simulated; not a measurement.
{"formula": "Co3NiN", "space_group": "Pm-3m", "property": "electric field gradients and quadrupole couplings", "method": {"name": "r²SCAN", "program": "dft", "known_error": "In our tests on 74 crystals, none a known magnet or with a U, 83 quadrupole couplings lay typically 10% from the measured ones, but small ones can be far off, and in four salts with nearly degenerate d orbitals Fe's Mössbauer splittings were mostly 1.6 to 3 times too large."}, "notes": ["The gradients are for atoms at rest. Vzz is the tensor's principal value of largest size. A coupling is the size of eQVzz/h, for the isotope's tabulated quadrupole moment Q (Stone, IAEA, INDC(NDS)-0833, 2021).", "The gradients are those of the magnetic state, whose order, uneven filling of the orbitals or slight distortion can give a site a gradient or an asymmetry that the structure's symmetry forbids. Where it makes a site's atoms differ, the largest is given. An NQR line leaves out the hyperfine field of that order, which would split it.", "The remaining notes are on the crystal's structure and ground state.", "r²SCAN can give a metal moments that are too large, or that the real one lacks, and can choose the wrong order."], "structure": {"cell": {"a": 3.702}, "sites": [["Co", "3c", 0, 0.5, 0.5], ["Ni", "1a", 0, 0, 0], ["N", "1b", 0.5, 0.5, 0.5]], "relaxed_in": "r²SCAN", "starting_structure": "a calculated one from the Alexandria database"}, "values": {"sites": {"Co": {"Vzz_1e21_V_per_m2": -0.64, "asymmetry": 0.0, "Vzz_axis": "along ⟨100⟩ (towards a neighbouring N)", "isotope": "59Co", "quadrupole_coupling_size_MHz": 6.5, "highest_NQR_line_MHz": 1.39}, "Ni": {"Vzz_1e21_V_per_m2": 0.0}, "N": {"Vzz_1e21_V_per_m2": 0.0}}}, "ground_state": {"method": "r²SCAN", "program": "dft", "energy_above_hull_meV_per_atom": 97, "magnetic_order": "ferromagnetic"}, "notes_on_the_results": {"notes": ["Among the atoms of Co, Vzz lies along 3 different directions.", "By Löwdin's projections, Co's d orbitals hold 7.72 electrons, and dxy + dx²−y² − (dxz + dyz)/2 − dz² is +0.39, with z along the axis of Vzz. These counts move charge from anions to cations, so they compare only between sites with like neighbours, and to about 0.03 electron. A positive imbalance makes Vzz more positive, but uneven p orbitals, which aren't counted, often outweigh it."]}, "run_times": {"this_property": ["r²SCAN single point with electric field gradients, 2 runs (5 atoms, spin-polarised): 37 s (3,456 k-points) and 92 s (8,788 k-points) on 4 vCPUs (Intel Xeon).", "r²SCAN single point (5 atoms, 13×13×13 k-mesh, spin-polarised): 31 s on 4 vCPUs (Intel Xeon).", "Together these used 11 vCPU-minutes."]}}